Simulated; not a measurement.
{"formula": "BiCuSe3", "space_group": "C2/m", "property": "orbital make-up of the electronic states", "method": {"name": "r²SCAN+rVV10, with Löwdin's projections of the states", "program": "our DFT code", "known_error": "In our tests on 61 crystals, our DFT code and VASP agreed within 0.05 eV on a centre and 1 point on a share nine times in ten, but another choice of orbitals often changes a share by 10 to 60% of itself, and typically moves a centre by 0.1 eV, or by 0.3 for an early metal's d and 0.7 for a metal's p."}, "notes": ["Our DFT code projects the states on free atoms' orbitals, made orthogonal by Löwdin's method, and our own script averages over energy, so counts and shares are approximate.", "A shell's centre is the mean energy of the middle 80% of its filled states, over all its element's atoms, and its marks are the means around their 10% and 90% points. Its count includes its share of the bonds, so a formally empty shell has one too.", "Energies are from the Fermi level, and states are counted down to −12 eV, or −17 for Bi 6s, Bi 6p and Se 4p. A shell may have gaps between its marks, so its centre is a mean and needn't be a level. Weight in a distant band can pull a mark far out, and the centre too.", "Densities of states are of both spins, and are converged to about 5%, except beside narrow peaks and in dips. Those at the Fermi level are averaged over about 0.1 eV, so beside a steep edge they take in its tail.", "The rest of the states lies in shells that aren't named, such as most elements' outer s, or in no orbital, as between the atoms. Most metals' empty p shells aren't projected on, so their neighbours' counts and shares take in part of that weight.", "These states are calculated without spin–orbit coupling, which would split Bi 6p and Se 4p."], "structure": {"cell": {"a": 15.042, "b": 4.71, "c": 7.831, "beta": 106.26}, "sites": [["Bi", "4i", 0.1417, 0, 0.3237], ["Cu", "4i", 0.3419, 0, 0.1136], ["Se", "4i", 0.1776, 0, 0.9791], ["Se", "4i", 0.3373, 0, 0.4369], ["Se", "4i", 0.4958, 0, 0.847]], "relaxed_in": "r²SCAN+rVV10", "starting_structure": "a calculated one from the Alexandria database"}, "values": {"filled_shells": {"Bi 6s": {"electrons_per_atom": 2.0, "centre_eV": -11.06, "lower_mark_eV": -14.0, "upper_mark_eV": -5.4}, "Bi 6p": {"electrons_per_atom": 2.3, "centre_eV": null, "lower_mark_eV": null, "upper_mark_eV": -1.7}, "Cu 3d": {"electrons_per_atom": 9.6, "centre_eV": -3.0, "lower_mark_eV": -4.4, "upper_mark_eV": -1.6}, "Se 4p": {"electrons_per_atom": 4.5, "centre_eV": -3.37, "lower_mark_eV": -6.0, "upper_mark_eV": -1.0}}, "states_at_the_fermi_level_per_eV_per_atom": 0.31, "mean_states_per_eV_per_atom_in_ranges_from_the_fermi_level": {"−1.5 to 0 eV": 0.51, "−0.3 to 0 eV": 0.23, "0 to 0.3 eV": 0.36, "0 to 1.5 eV": 0.32}, "shares_at_the_fermi_level_percent": {"Se 4p": 63, "Cu 3d": 21, "Bi 6p": 9, "Bi 6s": 1, "the rest": 6}, "states_at_the_fermi_level_per_eV_per_atom_of_its_element": {"Bi 6s": 0.014, "Bi 6p": 0.14, "Cu 3d": 0.33, "Se 4p": 0.33}}, "ground_state": {"method": "r²SCAN+rVV10", "program": "our DFT code", "energy_above_hull_meV_per_atom": 137, "magnetic_order": "none"}, "notes_on_the_results": {"notes": ["Part of Bi 6p lies far down, among the s bands, which pull its lower mark down to −10.4 eV, and can pull its centre too, which comes out at −4.10 eV, so neither is given as a value.", "Within 1.5 eV of the Fermi level the density of states, per eV and atom and averaged over about 0.1 eV, is highest (0.93) at the lower end of that range. Within 1.5 eV of the Fermi level it is lowest (0.19) at +0.90 eV."]}, "run_times": {"this_property": ["Our DFT code, r²SCAN+rVV10 single point with density of states (10 atoms, 320 k-points, 2,025-point k-mesh for the density of states): 71 s on 16 vCPUs (AMD EPYC)."]}}